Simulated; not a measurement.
{"series": "Wet etching of Zr(OH)₃–OZr(OH)₃, with 6 further water molecules", "what_changes": "the etchant", "about": "These values are gathered from the members' own records, and the series may have further members that aren't given here. A pair of members is compared in the methods that have both. The methods disagree on it if two put it in opposite orders, each by more than any stated margin, and it's otherwise too close to tell if one is within that margin. Signs are counted likewise. A percentage is null where the mean size is within the margin. Agreement between methods doesn't show that they're right.", "quantities": [{"quantity": "the free-energy barrier at 25 °C, in kJ/mol, as the largest rise from the separate reactants, their complex or an intermediate", "methods_and_checks": ["Each cluster is a free molecule, whose name gives the bond that breaks after a dash, or as atoms 1 and 2 of its SMILES, and one step's rate isn't a film's etch rate. The functionals' values are def2-TZVPD single points by PySCF 2.15.1, in SMD water unless another continuum is named, on B3LYP-D4's structures, which a learned potential proposed, and with B3LYP-D4's vibrations. Any CCSD(T) is Psi4 1.11's DLPNO, with MP2's correction to the basis limit and ωB97M-V's solvation. The separate reactants are the cluster alone, and the etchant with its waters, each at 1 mol/L but for water, which is pure. Every method's barrier is along the path whose top is the lowest found by ωB97M-V, though it may start from a minimum beside that path, and every method's highest free energy is on that same path, which needn't be the lowest by the other methods. These calculations missed their check against measurements. ωB97M-V's barriers are 13 kJ/mol (17%) off on average for molecules in water, and order 49 of 53 clearly different pairs rightly, but its differences are about as far off as the measured ones are large. Against films' etch rates it's 27 kJ/mol (30%) off for Si, Ge and their compounds, and 44 (54%) too low for metals' oxides. It orders only 24 of 35 clear pairs of films rightly, and wrongly makes nitride faster than silica in dilute HF, and Ge slower than Si in H₂O₂.", "A metal starts with at most four neighbours here, fewer than it has in many solids, and so may react far more easily than its film. Its levels include its uptake of water, which is taken to be fast, so they aren't like for like with a nonmetal's. It can take up only the case's own few waters, which it shares with any second metal, so it may still have too few.", {"for": ["OH⁻", "H₃O⁺ (hydrolysis)"], "about": "Water's own path also runs in such a bath, so a barrier above water's doesn't mean that this etchant slows the step."}], "members": [{"member": "water", "note": "Hydrolysis.", "ωB97M-V": 46.2, "PBE0-D3(BJ)": 36.4, "r²SCAN-D4": 37.9, "LC-ωPBE-D3(BJ)": 42.8, "ωB97M-V in C-PCM": 59.1}, {"member": "OH⁻", "note": "Hydrolysis. Its record lists a doubt.", "ωB97M-V": 47.9, "PBE0-D3(BJ)": 37.3, "r²SCAN-D4": 41.5, "LC-ωPBE-D3(BJ)": 44.3, "ωB97M-V in C-PCM": 52.6}, {"member": "H₃O⁺ (hydrolysis)", "note": "Hydrolysis.", "ωB97M-V": 63.2, "PBE0-D3(BJ)": 66.2, "r²SCAN-D4": 59.5, "LC-ωPBE-D3(BJ)": 65.6, "ωB97M-V in C-PCM": 71.5}, {"member": "HF", "note": "Binding first. Its record lists a doubt.", "ωB97M-V": 46.4, "PBE0-D3(BJ)": 38.5, "r²SCAN-D4": 40.5, "LC-ωPBE-D3(BJ)": 46.3, "ωB97M-V in C-PCM": 66.6}, {"member": "F⁻", "note": "Binding first.", "ωB97M-V": 54.1, "PBE0-D3(BJ)": 46.8, "r²SCAN-D4": 48.0, "LC-ωPBE-D3(BJ)": 54.8, "ωB97M-V in C-PCM": 53.4}, {"member": "HF₂⁻", "note": "Binding first.", "ωB97M-V": 60.3, "PBE0-D3(BJ)": 56.3, "r²SCAN-D4": 51.9, "LC-ωPBE-D3(BJ)": 59.6, "ωB97M-V in C-PCM": 54.6}, {"member": "H₃PO₄", "note": "Binding first.", "ωB97M-V": 61.7, "PBE0-D3(BJ)": 56.4, "r²SCAN-D4": 57.9, "LC-ωPBE-D3(BJ)": 56.2, "ωB97M-V in C-PCM": 83.0}], "agreement": {"margin": 4.0, "all methods": {"on_each_member's_sign": {"agree": 7, "disagree": 0}, "on_each_pair's_order": {"agree": 7, "disagree": 5, "too_close_to_tell": 9}}, "PBE0-D3(BJ) against ωB97M-V": {"on_each_member's_sign": {"agree": 7, "disagree": 0}, "on_each_pair's_order": {"agree": 15, "disagree": 0, "too_close_to_tell": 6}, "mean_difference": -5.99, "mean_absolute_difference_as_percent_of_the_mean_size": 12.6, "mean_absolute_difference_in_changes_between_members_as_percent_of_their_mean_size": 58.5}, "r²SCAN-D4 against ωB97M-V": {"on_each_member's_sign": {"agree": 7, "disagree": 0}, "on_each_pair's_order": {"agree": 14, "disagree": 0, "too_close_to_tell": 7}, "mean_difference": -6.09, "mean_absolute_difference_as_percent_of_the_mean_size": 11.2, "mean_absolute_difference_in_changes_between_members_as_percent_of_their_mean_size": 25.1}, "LC-ωPBE-D3(BJ) against ωB97M-V": {"on_each_member's_sign": {"agree": 7, "disagree": 0}, "on_each_pair's_order": {"agree": 14, "disagree": 0, "too_close_to_tell": 7}, "mean_difference": -1.46, "mean_absolute_difference_as_percent_of_the_mean_size": 4.3, "mean_absolute_difference_in_changes_between_members_as_percent_of_their_mean_size": 37.9}, "ωB97M-V in C-PCM against ωB97M-V": {"on_each_member's_sign": {"agree": 7, "disagree": 0}, "on_each_pair's_order": {"agree": 8, "disagree": 4, "too_close_to_tell": 9}, "mean_difference": 8.71, "mean_absolute_difference_as_percent_of_the_mean_size": 19.4, "mean_absolute_difference_in_changes_between_members_as_percent_of_their_mean_size": 139.4}}}, {"quantity": "the path's highest free energy above the separate reactants at 25 °C, in kJ/mol", "methods_and_checks": ["Each cluster is a free molecule, whose name gives the bond that breaks after a dash, or as atoms 1 and 2 of its SMILES, and one step's rate isn't a film's etch rate. The functionals' values are def2-TZVPD single points by PySCF 2.15.1, in SMD water unless another continuum is named, on B3LYP-D4's structures, which a learned potential proposed, and with B3LYP-D4's vibrations. Any CCSD(T) is Psi4 1.11's DLPNO, with MP2's correction to the basis limit and ωB97M-V's solvation. The separate reactants are the cluster alone, and the etchant with its waters, each at 1 mol/L but for water, which is pure. Every method's barrier is along the path whose top is the lowest found by ωB97M-V, though it may start from a minimum beside that path, and every method's highest free energy is on that same path, which needn't be the lowest by the other methods. These calculations missed their check against measurements. ωB97M-V's barriers are 13 kJ/mol (17%) off on average for molecules in water, and order 49 of 53 clearly different pairs rightly, but its differences are about as far off as the measured ones are large. Against films' etch rates it's 27 kJ/mol (30%) off for Si, Ge and their compounds, and 44 (54%) too low for metals' oxides. It orders only 24 of 35 clear pairs of films rightly, and wrongly makes nitride faster than silica in dilute HF, and Ge slower than Si in H₂O₂.", "A metal starts with at most four neighbours here, fewer than it has in many solids, and so may react far more easily than its film. Its levels include its uptake of water, which is taken to be fast, so they aren't like for like with a nonmetal's. It can take up only the case's own few waters, which it shares with any second metal, so it may still have too few.", {"for": ["OH⁻", "H₃O⁺ (hydrolysis)"], "about": "Water's own path also runs in such a bath, so a barrier above water's doesn't mean that this etchant slows the step."}], "members": [{"member": "water", "ωB97M-V": -54.9, "PBE0-D3(BJ)": -37.9, "r²SCAN-D4": -58.8, "LC-ωPBE-D3(BJ)": -57.4, "ωB97M-V in C-PCM": -89.9}, {"member": "OH⁻", "ωB97M-V": -78.8, "PBE0-D3(BJ)": -54.4, "r²SCAN-D4": -75.3, "LC-ωPBE-D3(BJ)": -71.8, "ωB97M-V in C-PCM": -133.3}, {"member": "H₃O⁺ (hydrolysis)", "ωB97M-V": -71.1, "PBE0-D3(BJ)": -37.6, "r²SCAN-D4": -65.6, "LC-ωPBE-D3(BJ)": -62.5, "ωB97M-V in C-PCM": -107.1}, {"member": "HF", "ωB97M-V": -82.8, "PBE0-D3(BJ)": -45.9, "r²SCAN-D4": -75.3, "LC-ωPBE-D3(BJ)": -71.6, "ωB97M-V in C-PCM": -122.1}, {"member": "F⁻", "ωB97M-V": -38.9, "PBE0-D3(BJ)": -9.5, "r²SCAN-D4": -37.9, "LC-ωPBE-D3(BJ)": -30.4, "ωB97M-V in C-PCM": -100.8}, {"member": "HF₂⁻", "ωB97M-V": -76.7, "PBE0-D3(BJ)": -38.5, "r²SCAN-D4": -67.3, "LC-ωPBE-D3(BJ)": -71.1, "ωB97M-V in C-PCM": -122.3}, {"member": "H₃PO₄", "ωB97M-V": -82.5, "PBE0-D3(BJ)": -42.4, "r²SCAN-D4": -73.3, "LC-ωPBE-D3(BJ)": -80.2, "ωB97M-V in C-PCM": -88.9}], "agreement": {"margin": 4.0, "all methods": {"on_each_member's_sign": {"agree": 7, "disagree": 0}, "on_each_pair's_order": {"agree": 8, "disagree": 6, "too_close_to_tell": 7}}, "PBE0-D3(BJ) against ωB97M-V": {"on_each_member's_sign": {"agree": 7, "disagree": 0}, "on_each_pair's_order": {"agree": 13, "disagree": 0, "too_close_to_tell": 8}, "mean_difference": 31.4, "mean_absolute_difference_as_percent_of_the_mean_size": 45.2, "mean_absolute_difference_in_changes_between_members_as_percent_of_their_mean_size": 53.6}, "r²SCAN-D4 against ωB97M-V": {"on_each_member's_sign": {"agree": 7, "disagree": 0}, "on_each_pair's_order": {"agree": 16, "disagree": 0, "too_close_to_tell": 5}, "mean_difference": 4.6, "mean_absolute_difference_as_percent_of_the_mean_size": 8.2, "mean_absolute_difference_in_changes_between_members_as_percent_of_their_mean_size": 31.0}, "LC-ωPBE-D3(BJ) against ωB97M-V": {"on_each_member's_sign": {"agree": 7, "disagree": 0}, "on_each_pair's_order": {"agree": 16, "disagree": 0, "too_close_to_tell": 5}, "mean_difference": 5.81, "mean_absolute_difference_as_percent_of_the_mean_size": 9.4, "mean_absolute_difference_in_changes_between_members_as_percent_of_their_mean_size": 29.1}, "ωB97M-V in C-PCM against ωB97M-V": {"on_each_member's_sign": {"agree": 7, "disagree": 0}, "on_each_pair's_order": {"agree": 11, "disagree": 4, "too_close_to_tell": 6}, "mean_difference": -39.8, "mean_absolute_difference_as_percent_of_the_mean_size": 57.4, "mean_absolute_difference_in_changes_between_members_as_percent_of_their_mean_size": 110.5}}}, {"quantity": "the free energy of the whole reaction with the neutral reagent, between separate molecules with no explicit water at 25 °C, in kJ/mol", "methods_and_checks": ["Each cluster is a free molecule, whose name gives the bond that breaks after a dash, or as atoms 1 and 2 of its SMILES, and one step's rate isn't a film's etch rate. The functionals' values are def2-TZVPD single points by PySCF 2.15.1, in SMD water unless another continuum is named, on B3LYP-D4's structures, which a learned potential proposed, and with B3LYP-D4's vibrations. Any CCSD(T) is Psi4 1.11's DLPNO, with MP2's correction to the basis limit and ωB97M-V's solvation. The separate reactants are the cluster alone, and the etchant with its waters, each at 1 mol/L but for water, which is pure.", "Against eight measured equilibria, ωB97M-V's net reactions are 28 kJ/mol (109%) too favourable for the four in which HF replaces a borate's OH, and 6 (47%) off on average for the rest.", {"for": ["HF"], "about": "Against the NBS tables (Wagman et al., J. Phys. Chem. Ref. Data 11, Suppl. 2, 1982), ωB97M-V in SMD hydrates a lone HF 14 kJ/mol (43%) too weakly, and a water 4 kJ/mol (16%) too strongly, which by itself makes the side with HF too high."}], "members": [{"member": "water", "ωB97M-V": 3.5, "PBE0-D3(BJ)": 7.0, "r²SCAN-D4": 6.9, "LC-ωPBE-D3(BJ)": 4.0, "CCSD(T)": 14.0, "ωB97M-V in C-PCM": -0.5}, {"member": "HF", "ωB97M-V": -51.7, "PBE0-D3(BJ)": -47.3, "r²SCAN-D4": -50.2, "LC-ωPBE-D3(BJ)": -54.2, "CCSD(T)": -39.8, "ωB97M-V in C-PCM": -50.4}, {"member": "H₃PO₄", "ωB97M-V": -19.7, "PBE0-D3(BJ)": -18.8, "r²SCAN-D4": -15.9, "LC-ωPBE-D3(BJ)": -23.1, "CCSD(T)": -13.1, "ωB97M-V in C-PCM": -10.2}], "agreement": {"margin": 4.0, "all methods": {"on_each_member's_sign": {"agree": 2, "disagree": 0, "too_close_to_tell": 1}, "on_each_pair's_order": {"agree": 3, "disagree": 0}}, "PBE0-D3(BJ) against ωB97M-V": {"on_each_member's_sign": {"agree": 2, "disagree": 0, "too_close_to_tell": 1}, "on_each_pair's_order": {"agree": 3, "disagree": 0}, "mean_difference": 2.93, "mean_absolute_difference_as_percent_of_the_mean_size": 11.7, "mean_absolute_difference_in_changes_between_members_as_percent_of_their_mean_size": 6.3}, "r²SCAN-D4 against ωB97M-V": {"on_each_member's_sign": {"agree": 2, "disagree": 0, "too_close_to_tell": 1}, "on_each_pair's_order": {"agree": 3, "disagree": 0}, "mean_difference": 2.9, "mean_absolute_difference_as_percent_of_the_mean_size": 11.6, "mean_absolute_difference_in_changes_between_members_as_percent_of_their_mean_size": 4.2}, "LC-ωPBE-D3(BJ) against ωB97M-V": {"on_each_member's_sign": {"agree": 2, "disagree": 0, "too_close_to_tell": 1}, "on_each_pair's_order": {"agree": 3, "disagree": 0}, "mean_difference": -1.8, "mean_absolute_difference_as_percent_of_the_mean_size": 8.5, "mean_absolute_difference_in_changes_between_members_as_percent_of_their_mean_size": 7.1}, "CCSD(T) against ωB97M-V": {"on_each_member's_sign": {"agree": 2, "disagree": 0, "too_close_to_tell": 1}, "on_each_pair's_order": {"agree": 3, "disagree": 0}, "mean_difference": 9.67, "mean_absolute_difference_as_percent_of_the_mean_size": 38.7, "mean_absolute_difference_in_changes_between_members_as_percent_of_their_mean_size": 9.6}, "ωB97M-V in C-PCM against ωB97M-V": {"on_each_member's_sign": {"agree": 2, "disagree": 0, "too_close_to_tell": 1}, "on_each_pair's_order": {"agree": 3, "disagree": 0}, "mean_difference": 2.27, "mean_absolute_difference_as_percent_of_the_mean_size": 19.8, "mean_absolute_difference_in_changes_between_members_as_percent_of_their_mean_size": 24.5}}}]}